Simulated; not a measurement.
{"formula": "MgFe4(PO4)4", "space_group": "P-1", "property": "magnetic ground state among collinear orders", "method": {"name": "r²SCAN+U (U = 2.5 eV on Fe)", "program": "dft", "known_error": "On oxides and halides with a U in our tests, it told rightly whether a magnet has a net moment or is an antiferromagnet in 158 of 184, missed measured ordered moments by 0.3 μB on average, and gave an order to 10 of 11 that really have none. Its competing phases and elements may have used one too. Put on one zero, their energies agreed within 0.13 meV per atom in nine of ten, but about one magnetic run in fifty ended in another state."}, "notes": ["The moments are spins alone, and a site's is that within a sphere whose radius is about 0.4 of its atom's shortest bond.", "A label such as Fe1 counts that element's sites, in the structure's order.", "In our tests on oxides, the gap in r²SCAN with a U missed measured ones by 0.5 eV on average, and was about as often too wide as too narrow."], "caution": "Some of these results are doubtful; see the notes after them.", "structure": {"cell": {"a": 5.126, "b": 8.257, "c": 8.671, "alpha": 85.71, "beta": 89.14, "gamma": 77.56}, "sites": [["Mg", "1a", 0, 0, 0], ["Fe", "2i", 0.1239, 0.635, 0.0632], ["Fe", "2i", 0.4448, 0.808, 0.5237], ["P", "2i", 0.1113, 0.1974, 0.6409], ["P", "2i", 0.4046, 0.2396, 0.1197], ["O", "2i", 0.0401, 0.172, 0.8116], ["O", "2i", 0.1409, 0.7447, 0.4564], ["O", "2i", 0.2563, 0.1022, 0.117], ["O", "2i", 0.2408, 0.3996, 0.0265], ["O", "2i", 0.2978, 0.3192, 0.6151], ["O", "2i", 0.2865, 0.0373, 0.5773], ["O", "2i", 0.315, 0.7991, 0.9541], ["O", "2i", 0.4336, 0.2933, 0.2844]], "relaxed_in": "r²SCAN+U (U = 2.5 eV on Fe)", "starting_structure": "a calculated one from the Alexandria database"}, "values": {"magnetic_order": "antiferromagnetic", "kind_of_order_is_decided_in_this_method": true, "net_moment_μB_per_formula_unit": 0.0, "site_moments_μB": {"Fe1": [3.34, -3.34], "Fe2": [3.85, -3.85], "O2": [0.1, -0.1], "O5": [0.11, -0.11], "O8": [0.12, -0.12]}, "list_of_orders": [{"order": "spins opposed in none of the Fe1–Fe1 pairs at 3.08 Å, all of the Fe2–Fe2 pairs at 3.31 Å and none of the Fe1–Fe1 pairs at 4.19 Å", "energy_meV_per_magnetic_atom": -13.7}, {"order": "spins opposed in none of the Fe1–Fe1 pairs at 3.08 Å, all of the Fe2–Fe2 pairs at 3.31 Å and all of the Fe1–Fe1 pairs at 4.19 Å", "energy_meV_per_magnetic_atom": -13.3}, {"order": "the ground state's order (spins opposed in all of the Fe1–Fe1 pairs at 3.08 Å)", "energy_meV_per_magnetic_atom": -13.0}, {"order": "parallel spins", "energy_meV_per_magnetic_atom": 0}]}, "ground_state": {"method": "r²SCAN+U", "program": "dft", "energy_above_hull_meV_per_atom": 86}, "notes_on_the_results": {"notes": ["By their coarse meshes of k-points, the list's energies can be several meV off.", "Spins are opposed in all of the Fe1–Fe1 pairs at 3.07 Å and in all of the Fe2–Fe2 pairs at 3.33 Å. The spins form alternating (110) layers, 2.4 Å apart.", "No state is clearly lower than this one, of those found from 35 collinear starts. The list's distances and energies, per Fe, are from rougher runs with fewer k-points, on the structure relaxed from parallel spins. With the two compared states relaxed and with the full k-points, this state lies 13.8 meV per Fe below parallel spins. The list leaves out further states, from −12.2 up.", "The electrons with a U may settle in several states, and this is the lowest that a search found in this cell."]}}